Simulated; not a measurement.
{"formula": "La2ScPt4Si3", "space_group": "P-4m2", "property": "orbital make-up of the electronic states", "method": {"name": "r²SCAN, with Löwdin's projections of the states", "program": "our DFT code", "known_error": "In our tests on 61 crystals, our DFT code and VASP agreed within 0.05 eV on a centre and 1 point on a share nine times in ten, but another choice of orbitals often changes a share by 10 to 60% of itself, and typically moves a centre by 0.1 eV, or by 0.3 for an early metal's d and 0.7 for a metal's p."}, "notes": ["Our DFT code projects the states on free atoms' orbitals, made orthogonal by Löwdin's method, and our own script averages over energy, so counts and shares are approximate.", "A shell's centre is the mean energy of the middle 80% of its filled states, over all its element's atoms, and its marks are the means around their 10% and 90% points. Its count includes its share of the bonds, so a formally empty shell has one too.", "Energies are from the Fermi level, and states are counted down to −12 eV, or −17 for La 5d, Sc 3d and Si 3p. A shell may have gaps between its marks, so its centre is a mean and needn't be a level. Weight in a distant band can pull a mark far out, and the centre too.", "Densities of states are of both spins, and are converged to about 5%, except beside narrow peaks and in dips. Those at the Fermi level are averaged over about 0.1 eV, so beside a steep edge they take in its tail.", "The rest of the states lies in shells that aren't named, such as most elements' outer s, or in no orbital, as between the atoms. Most metals' empty p shells aren't projected on, so their neighbours' counts and shares take in part of that weight.", "The d shells of La and Sc are wide enough to take in part of the neighbours' states, so their weight in the filled states and at the Fermi level can be too high.", "The f shell of La is empty in the free atom, so its count is mixed in from other states, and its weight in the filled states and at the Fermi level depends much on the projection.", "These states are calculated without spin–orbit coupling, which would split Pt 5d."], "values": {"filled_shells": {"La 5d": {"electrons_per_atom": 2.2, "centre_eV": -2.79, "lower_mark_eV": -7.4, "upper_mark_eV": -0.3}, "La 4f": {"electrons_per_atom": 0.2, "centre_eV": -2.34, "lower_mark_eV": -5.3, "upper_mark_eV": -0.2}, "Sc 3d": {"electrons_per_atom": 1.8, "centre_eV": -2.69, "lower_mark_eV": -5.6, "upper_mark_eV": -0.2}, "Pt 5d": {"electrons_per_atom": 8.9, "centre_eV": -4.09, "lower_mark_eV": -5.7, "upper_mark_eV": -2.2}, "Si 3p": {"electrons_per_atom": 2.9, "centre_eV": -3.71, "lower_mark_eV": -6.2, "upper_mark_eV": -0.6}}, "states_at_the_fermi_level_per_eV_per_atom": 0.73, "mean_states_per_eV_per_atom_in_ranges_from_the_fermi_level": {"−1.5 to 0 eV": 0.55, "−0.3 to 0 eV": 0.57, "0 to 0.3 eV": 0.63, "0 to 1.5 eV": 0.44}, "shares_at_the_fermi_level_percent": {"La 5d": 29, "Si 3p": 20, "Pt 5d": 20, "Sc 3d": 17, "La 4f": 3, "the rest": 12}, "states_at_the_fermi_level_per_eV_per_atom_of_its_element": {"La 5d": 1.05, "La 4f": 0.11, "Sc 3d": 1.22, "Pt 5d": 0.36, "Si 3p": 0.48}}, "structure": {"cell": {"a": 4.314, "c": 10.329}, "sites": [["La", "2g", 0, 0.5, 0.2606], ["Sc", "1a", 0, 0, 0], ["Pt", "1c", 0.5, 0.5, 0.5], ["Pt", "1d", 0, 0, 0.5], ["Pt", "2g", 0, 0.5, 0.8558], ["Si", "1b", 0.5, 0.5, 0], ["Si", "2g", 0, 0.5, 0.6217]], "relaxed_in": "r²SCAN", "starting_structure": "a calculated one from the Alexandria database"}, "ground_state": {"method": "r²SCAN", "program": "our DFT code", "energy_above_hull_meV_per_atom": 66, "magnetic_order": "none"}, "notes_on_the_results": {"notes": ["Within 1.5 eV of the Fermi level the density of states, per eV and atom and averaged over about 0.1 eV, is highest (0.79) at +0.50 eV. It stays above half of that from −1.28 to +0.78 eV. Within 1.5 eV of the Fermi level it is lowest (0.16) at +1.05 eV."]}, "run_times": {"this_property": ["Our DFT code, r²SCAN single point with density of states (10 atoms, 256 k-points, 1,575-point k-mesh for the density of states): 24 s on 16 vCPUs (AMD EPYC)."]}}